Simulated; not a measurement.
{"formula": "RhAgZn6", "space_group": "Pmm2", "property": "Bader charges", "method": {"name": "r²SCAN, with Bader's analysis of the density", "program": "our DFT code", "known_error": "In our tests on over 100 crystals, our DFT code's and VASP's mean charges of an element differed by 0.01 e in the median, and by about 0.3 e at most, in perchlorates, where our DFT code's match a calculation with all the electrons."}, "notes": ["Sites are numbered by element in the order of the structure's list, and are given only where an element's atoms differ by 0.05 e or more.", "A Bader charge is not an oxidation state: in a salt it's usually smaller, and in an alloy it also counts how the atoms share the space.", "Our own script averages the atoms' charges, and gives any maximum of the density on a bond between two like atoms of a non-metal or metalloid to those atoms.", "Electrons between the atoms, as in an electride, count as an atom's unless the density has a maximum there."], "structure": {"cell": {"a": 4.33, "b": 5.362, "c": 4.855}, "sites": [["Rh", "1a", 0, 0, 0], ["Ag", "1d", 0.5, 0.5, 0.3151], ["Zn", "1b", 0, 0.5, -0.0152], ["Zn", "1c", 0.5, 0, 0.3047], ["Zn", "2g", 0, 0.2374, 0.5011], ["Zn", "2h", 0.5, 0.2445, 0.8192]], "relaxed_in": "r²SCAN", "starting_structure": "a calculated one from the Open Quantum Materials Database"}, "values": {"mean_charges_e": {"Rh": -0.76, "Ag": -0.38, "Zn": 0.19}, "charges_of_unlike_sites_e": {"Zn1": 0.21, "Zn2": 0.22, "Zn3": 0.17, "Zn4": 0.18}, "mean_basin_volumes_Å3": {"Rh": 18.0, "Ag": 17.4, "Zn": 12.9}}, "ground_state": {"method": "r²SCAN", "program": "our DFT code", "energy_above_hull_meV_per_atom": 39, "magnetic_order": "none"}, "run_times": {"this_property": ["Our DFT code, r²SCAN single point with Bader charges (8 atoms, 784 k-points): 50 s on 4 vCPUs (AMD EPYC)."]}}